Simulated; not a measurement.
{"formula": "ZrS2", "space_group": "R-3m", "property": "Seebeck coefficient against doping and temperature", "of": {"carriers": "electrons"}, "method": {"name": "Boltzmann equation at a constant relaxation time, on HSE06's bands with spin–orbit coupling, as our own script fitted them to its levels and r²SCAN's", "program": "The DFT code and BoltzTraP2 26.3.1", "known_error": "In our only tests with gaps over 1 eV in r²SCAN, on three oxides and TiCoSb, whose gaps reach 2.2 eV, it fell short of all 14 measured coefficients, typically by a third. Our checks add no k-points between the lines that a note describes, so a value can occasionally be off by several times what they show, above all where many bands cross near an edge, as in a supercell."}, "notes": ["Each mass is that of one parabolic band with as many electrons and the same conductivity or Seebeck coefficient.", "The values without an axis are for grains of all orientations side by side.", "While one sign of carrier conducts, the coefficient depends on how the relaxation time changes with energy, and not on its length. The second set of values has scattering in proportion to the density of states, which in doped crystals missed measurements by more, nearly always falling short, and sometimes had the wrong sign.", "Doping only moves the Fermi level in the static crystal's bands, which is crude at 10²¹ per cm³. Phonon drag and polarons are left out, and whether the crystal can be so doped or so heated isn't calculated.", "The remaining notes are on the crystal's structure and ground state.", "The gap in r²SCAN+rVV10 is typically 20 to 30% too narrow, by our tests."], "caution": "Some of these results are doubtful; see the notes after them.", "values": {"net_doping_per_cm3": [1e+18, 1e+19, 1e+20, 1e+21], "seebeck_coefficient_microvolt_per_K": {"300 K": [-566, -369, -184, -51], "600 K": [-659, -461, -267, -101], "900 K": [-714, -516, -320, -144]}, "seebeck_coefficient_with_scattering_by_density_of_states_microvolt_per_K": {"300 K": [-512, -316, -135, -41], "600 K": [-607, -410, -219, -67], "900 K": [-661, -463, -268, -95]}, "seebeck_coefficient_by_axis_microvolt_per_K": {"a": {"300 K": [-570, -373, -188, -54], "600 K": [-665, -467, -273, -105], "900 K": [-720, -522, -326, -148]}, "c": {"300 K": [-541, -343, -152, -8], "600 K": [-607, -408, -212, -39], "900 K": [-646, -449, -252, -72]}}, "conductivity_over_relaxation_time_1e18_per_ohm_m_s": {"300 K": [0.045, 0.45, 4.4, 37], "600 K": [0.041, 0.41, 4.1, 36], "900 K": [0.039, 0.38, 3.8, 35]}, "conductivity_over_relaxation_time_by_axis_1e18_per_ohm_m_s": {"a": {"300 K": [0.058, 0.58, 5.7, 53], "600 K": [0.056, 0.55, 5.5, 52], "900 K": [0.053, 0.53, 5.3, 50]}, "c": {"300 K": [0.019, 0.19, 1.7, 6.3], "600 K": [0.013, 0.13, 1.2, 5.7], "900 K": [0.0092, 0.091, 0.86, 5.0]}}, "undoped_seebeck_coefficient_microvolt_per_K": {"900 K": -149}, "undoped_seebeck_coefficient_with_scattering_by_density_of_states_microvolt_per_K": {"900 K": -90}, "undoped_seebeck_coefficient_by_axis_microvolt_per_K": {"a": {"900 K": -551}, "c": {"900 K": 753}}, "undoped_conductivity_over_relaxation_time_1e18_per_ohm_m_s": {"900 K": 0.00074}, "undoped_conductivity_over_relaxation_time_by_axis_1e18_per_ohm_m_s": {"a": {"900 K": 0.00076}, "c": {"900 K": 0.00068}}, "undoped_carriers_of_each_sign_per_cm3": {"900 K": 1.1e+16}, "fermi_level_above_the_conduction_band_bottom_eV": {"300 K": [-0.1, -0.04, 0.03, 0.18], "600 K": [-0.27, -0.15, -0.02, 0.17], "900 K": [-0.45, -0.27, -0.09, 0.15]}, "conductivity_mass_in_electron_masses": {"300 K": [0.62, 0.62, 0.64, 0.76], "600 K": [0.68, 0.68, 0.69, 0.77], "900 K": [0.73, 0.73, 0.74, 0.8]}, "seebeck_mass_in_electron_masses": {"300 K": [1.8, 1.8, 1.8, 1.7], "600 K": [1.8, 1.8, 1.8, 1.8], "900 K": [1.8, 1.8, 1.9, 1.9]}, "highest_power_factor_over_relaxation_time_1e10_W_per_m_K2_s": {"300 K": 16, "600 K": 40, "900 K": 73}, "doping_at_that_power_factor_per_cm3": {"300 K": 2e+20, "600 K": 5e+20, "900 K": 1e+21}, "seebeck_coefficient_at_that_power_factor_microvolt_per_K": {"300 K": -134, "600 K": -147, "900 K": -144}, "gap_of_these_bands_eV": 1.62}, "structure": {"cell": {"a": 3.676, "c": 35.553}, "sites": [["Zr", "6c", 0, 0, 0.0824], ["S", "6c", 0, 0, 0.2104], ["S", "6c", 0, 0, 0.3752]], "relaxed_in": "r²SCAN+rVV10", "starting_structure": "a calculated one from the Alexandria database"}, "ground_state": {"method": "r²SCAN+rVV10", "program": "dft", "energy_above_hull_meV_per_atom": 0, "magnetic_order": "none"}, "notes_on_the_results": {"notes": ["The bands are r²SCAN's, corrected by a fit to HSE06's own levels at 55 k-points. Near the edges the fit misses a point that is left out of it by about 3 meV, on average.", "The bands have a gap of 1.62 eV, against a gap of 1.14 eV in r²SCAN with spin–orbit coupling.", "Within 0.3 eV of their bottom, the conduction bands have minima at the zone-boundary point k = (0.5, 0, 0.5) (3 valleys) and at the zone-boundary point k = (0, 0.5, 1) (3 valleys, 0.30 eV higher). Here k is in the reciprocal axes of the conventional cell. Valleys with a barrier of under 15 meV between them count as one. Where two bands cross, the interpolation can make the crossing look like a valley.", "The sums count the calculated bands' states within 1.2 eV of the band edges, with BoltzTraP2's limit on the Fermi function's argument (fd._FD_XMAX) set to 60. For the second set, our script finds the mean squared velocity at each energy in bins of 0.005 meV, on up to eight randomly shifted k-meshes.", "BoltzTraP2 interpolated the bands from 1,019 k-points that symmetry leaves distinct, and misses further points near the edges by about 1 meV. The crystal's lattice planes lie up to 11.9 Å apart, so each k-point near a band edge was put on a line of 16 across the zone, at right angles to those planes. As a check, the sums were repeated with lines of half as many, and with a Fourier series that is smoother from one line to the next, each time with other random shifts. That changes the given tables of Seebeck coefficients and conductivities by 2% or less, with a coefficient's size taken as at least 86 μV/K and at most 500.", "The undoped values hang on the gap, and the coefficient above all on the assumption that electrons and holes have the same relaxation time. At 900 K they hold only for a perfect crystal, since a real one's defects can outnumber so few carriers. At 300 and 600 K so few carriers cross the gap that they aren't given.", "The highest power factor is sought among the dopings of 10¹⁷ to 10²¹ per cm³ that give the coefficient the carriers' own sign, and leave the Fermi level within 0.5 eV of the gap. At 900 K it is still rising at one of those limits."]}, "run_times": {"this_property": ["r²SCAN single point, 2 runs (6 atoms): 6 s (100 k-points) and 7 s (338 k-points) on 4 vCPUs (AMD EPYC).", "r²SCAN single point with band energies, 3 runs (6 atoms, 100 k-points): from 5 s (bands at 8 k-points) to 9 s (bands at 61 k-points) on 4 vCPUs (AMD EPYC), summing to 20 s.", "r²SCAN+SOC single point with band energies, 3 runs (6 atoms, 100 k-points): from 7 s (bands at 42 k-points) to 12 s (bands at 141 k-points) on 16 vCPUs, summing to 28 s.", "r²SCAN+SOC single point with band energies, 2 runs (6 atoms, 100 k-points): 5 s (bands at 7 k-points) and 6 s (bands at 10 k-points) on 4 vCPUs (AMD EPYC).", "Gaussian-process model of a hybrid's correction to the bands, 3 runs: 1 to 2 s each on 4 vCPUs (Intel Xeon), summing to 4 s.", "HSE06+SOC single point with band energies, 2 runs (6 atoms, 64 k-points, light settings): 54 s (bands at 20 k-points) and 70 s (bands at 25 k-points) on 16 vCPUs (AMD EPYC).", "r²SCAN+SOC single point with band energies, 4 runs (6 atoms, 100 k-points): from 34 s (bands at 196 k-points) to 39 s (bands at 195 k-points) on 16 vCPUs (Intel Xeon), summing to 2.5 min.", "BoltzTraP2, band interpolation and Boltzmann transport, 3 runs (6 atoms, 10 bands): from 16 s (519 irreducible k-points) to 27 s (1,019 irreducible k-points) on 4 vCPUs (Intel Xeon), summing to 67 s.", "BoltzTraP2, band interpolation and search for valleys (6 atoms, 10 bands, 243 irreducible k-points): 6 s on 4 vCPUs (Intel Xeon).", "Together these used 88 vCPU-minutes."]}}